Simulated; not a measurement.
{"formula": "La3(TeO6)(BO3)", "space_group": "P6_3", "property": "spontaneous polarisation and its reversal", "method": {"name": "r²SCAN, by the Berry phase along a path from a relaxed non-polar structure, at 0 K", "program": "The DFT code, with our own scripts for that structure, the path, the branch and the barrier", "known_error": "In our tests on 22 ferroelectric phases, the polarisation at 0 K was typically 28% from the one measured at finite temperature and usually too high, by half or more in all five with barriers under 5 meV per atom. At worst it was 6.6 times the measured one in SrBi₂Ta₂O₉ and 3.5 times in Sn₂P₂S₆, or 1.9 and 2.3 times other published values, which we took up only after seeing those misses. No measurement tests the barrier or the field."}, "notes": ["The polarisation is the change from the reference, a non-polar structure halfway to the reversed crystal, on the one branch that the Berry phase follows over 7 points of a path from there to the crystal, which are interpolated and not relaxed. It is the charge that this route carries, and one that moves other atoms, or turns whole molecules, can give another size or the opposite sign.", "The reference was relaxed with its symmetry held, and is given with its own axes, origin and order of sites.", "The reference is the top of the path. Another route could be easier.", "The ideal field comes from the path's steepest slope of the energy against the polarisation, with the whole crystal turning over at once. Real crystals switch at far lower fields, by moving the walls between domains, if they don't break down first.", "Of four far references that were found, DFT was given only the two that a learned potential, PET-OMat, chose after relaxing each itself. No value here is the potential's.", "References were sought only in the crystal's primitive cell. An antipolar order that needs a larger cell wasn't tried, and could lie far lower, even below the crystal.", "The values leave out spin–orbit coupling.", "The remaining notes are on the crystal's structure and ground state.", "The gap in r²SCAN is typically 20 to 30% too narrow, by our tests."], "caution": "Some of these results are doubtful; see the notes after them.", "structure": {"cell": {"a": 8.929, "c": 5.685}, "sites": [["La", "6c", 0.0729, 0.3523, 0], ["B", "2a", 0, 0, 0.334], ["Te", "2b", "1/3", "2/3", 0.4588], ["O", "6c", 0.0393, 0.1697, 0.3414], ["O", "6c", 0.1365, 0.605, 0.25], ["O", "6c", 0.2236, 0.7579, 0.6541]], "relaxed_in": "r²SCAN", "starting_structure": "a guess, made by putting other elements into another crystal's structure, and relaxing or resizing it with learned potentials"}, "values": {"spontaneous_polarisation_μC_per_cm2": 36.4, "switching_barrier_upper_bound_meV_per_atom": 76.4, "polar_well_depth_upper_bound_meV_per_atom": 76.4, "ideal_switching_field_upper_bound_MV_per_cm": 47.7, "its_components_along_the_axes_μC_per_cm2": {"c": 36.4}, "quanta_between_branches_μC_per_cm2": {"c": 23.2}, "shifts_along_the_polarisation_Å": {"La": 0.48, "B": -0.46, "Te": 0.25, "O1": -0.42, "O2": 0.36, "O3": 0.06}, "reference_band_gap_eV": 3.17, "reference_energy_above_the_crystal_meV_per_atom": 76.4, "reference_structure": {"space_group": "P6_3/m", "cell": {"a": 8.867, "c": 5.495}, "sites": [["La", "6h", 0.3703, 0.0914, 0.25], ["B", "2a", 0, 0, 0.25], ["Te", "2c", "1/3", "2/3", 0.25], ["O", "6h", 0.0394, 0.8665, 0.25], ["O", "12i", 0.1573, 0.5084, 0.0216]]}}, "ground_state": {"method": "r²SCAN", "program": "dft", "energy_above_hull_meV_per_atom": 0, "magnetic_order": "none"}, "notes_on_the_results": {"notes": ["The shifts of the crystal's sites run from the reference to the crystal, and are measured from the mean of the O atoms. The largest shift in any direction is 0.85 Å, of O.", "The path has a gap at every point that was calculated.", "The search went on to far references, which take a large shear, or a shift of over 1.2 Å for some atom or 0.56 Å as a root mean square. Their paths' values are printed only for comparison, since a real crystal may well not switch by so long a route.", "A far one, in space group P6_322, lies 344 meV per atom above the crystal. Its unrelaxed path's barrier is 344 meV per atom, and it carries 36.4 μC/cm²."]}, "run_times": {"this_property": ["r²SCAN relaxation, 4 runs (28 atoms): from 11 s (24 k-points, 2 steps) to 52 s (36 k-points, 18 steps) on 16 vCPUs (AMD EPYC), summing to 95 s.", "r²SCAN single point, 2 runs (28 atoms): 11 s (175 k-points) and 21 s (96 k-points) on 16 vCPUs (AMD EPYC).", "r²SCAN single point (28 atoms, 112 k-points): 33 s on 4 vCPUs (AMD EPYC).", "r²SCAN single point with band energies, 3 runs (28 atoms): from 9 s (45 k-points, bands at 24 k-points) to 23 s (36 k-points, bands at 46 k-points) on 16 vCPUs (AMD EPYC), summing to 48 s.", "r²SCAN single point with band energies (28 atoms, 36 k-points, bands at 9 k-points): 28 s on 4 vCPUs (AMD EPYC).", "r²SCAN single point with Berry-phase polarisation, 17 runs (28 atoms, 45 k-points): 16 to 25 s each on 4 vCPUs (AMD EPYC), summing to 5.8 min.", "The learned potential PET-OMat, screening of polarisation-switching paths (28 atoms, 4 paths): 19 s on 4 vCPUs (Intel Xeon).", "Together these used 75 vCPU-minutes."]}}